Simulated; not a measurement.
{"material": "Be(0001) on LaB₆(111) (calcium hexaboride structure)", "family": "metal films on borides", "design": {"metal": "Be(0001)", "substrate": "LaB6(111)"}, "interface": "Be(0001) on LaB₆(111) (calcium hexaboride structure)", "metal_structure": "hcp", "model": "A clean film on a clean face, at 0 K. It is strained to a common cell with at least six of its atoms to a layer, and never to a smaller one or a multiple of that, even where the two lattices match, so it usually meets the face at many different sites. The work of adhesion is the work to part them, or twice the metal's surface energy if that is less. The contact angle follows from it by the Young–Dupré equation.", "method": "r²SCAN+rVV10 with PAW at 450 eV, in the DFT code. The learned potential PET-MAD searched for the face's reconstruction and the film's placing, and DFT relaxed the lowest that it found, with the ceramic's lower half held and the film's outer layers rigid. There is no dipole correction. Each material's crystal and surface energy, and an insulator's band edges, were calculated once beforehand, and aren't among this design's timed runs.", "check_against_measurements": {"summary": "The work of adhesion was compared with published wetting, mostly read at second hand (Samsonov 1973, Passerone 2006 and 2007, and others). Nearly all is of liquid drops, whose works were divided by 0.78, the median ratio of the liquids' measured tensions to the calculated surface energies. On 18 pairs, changes were 1.21 J/m² off, against 1.36 for predicting none. All 18 were calculated to wet fully, though 13 were measured at over 90°, perhaps on oxidised faces. Each value is then twice the metal's surface energy, whatever the substrate. With one disputed pair, Cu on TiB₂, the method is no better than predicting no change. The height is unchecked. Those pairs are all on TiB₂, ZrB₂ and HfB₂, so the other borides are unchecked, as are films of Sb, Bi and compounds.", "properties": {"work of adhesion": {"bar": "missed, with an error in a change of 1.21 J/m² where at most 0.45 was allowed, and 55% of signs right where 80% were needed", "least_change_taken_as_resolved": "1.3 J/m²"}}}, "work_of_adhesion_J_per_m2": 2.3, "work_to_part_J_per_m2": 2.3, "work_to_part_before_sides_relax_J_per_m2": 3.23, "work_to_part_by_PET_MAD_J_per_m2": 1.76, "given_back_as_sides_relax_J_per_m2": {"film": 0.23, "ceramic": 0.69}, "contact_angle_degrees": 81, "metal_surface_energy_J_per_m2": 1.99, "ceramic_surface_energy_mean_of_both_faces_J_per_m2": 1.83, "first_layer_above_highest_ceramic_atom_angstrom": 1.67, "first_layer_to_nearest_ceramic_atom": {"Be–B": {"least_angstrom": 1.95, "mean_angstrom": 2.28, "film_atoms": 7, "film_atoms_near_the_least": 6, "near_means_within_angstrom": 0.35}, "Be–La": {"least_angstrom": 2.72, "mean_angstrom": 3.17, "film_atoms": 7, "film_atoms_near_the_least": 1, "near_means_within_angstrom": 0.35}}, "in_the_top_angstrom_of_a_cell_of_the_bare_face": "6 B and 1 La", "area_angstrom2": 29.8, "film_principal_strains": [-0.0192, -0.0192], "angle_as_laid_between_film_shortest_in_plane_bond_and_face_shortest_repeat_degrees": 19.1, "k_mesh": [5, 5, 1], "crystals": ["LaB₆ is indexed in Pm-3m, with a = 4.147 Å, as DFT relaxed it. It started from the Crystallography Open Database's entry 2104747, which PET-MAD relaxed first."], "structure_relaxed_by_PET_MAD": {"cell_angstrom": [[2.932, 5.079, 0.0], [-5.864, 0.0, 0.0], [0.0, 0.0, 26.271]], "elements": ["B", "B", "B", "La", "B", "B", "B", "B", "B", "B", "La", "B", "B", "B", "B", "B", "B", "La", "B", "B", "B", "B", "B", "B", "La", "B", "B", "B", "Be", "Be", "Be", "Be", "Be", "Be", "Be", "Be", "Be", "Be", "Be", "Be", "Be", "Be", "Be", "Be", "Be", "Be", "Be", "Be", "Be", "Be", "Be", "Be", "Be", "Be", "Be", "Be"], "positions_angstrom": [[-2.124, 4.613, 5.5], [0.0, 0.933, 5.501], [2.125, 4.612, 5.502], [-2.933, 1.693, 5.956], [-0.872, 3.889, 6.272], [-0.0, 2.379, 6.272], [0.872, 3.889, 6.273], [0.881, 2.876, 7.732], [-0.0, 4.404, 7.731], [-0.882, 2.877, 7.731], [-2.93, 5.076, 8.316], [-3.812, 2.201, 8.723], [-2.932, 0.677, 8.723], [-2.052, 2.201, 8.723], [-2.037, 1.21, 10.163], [-2.963, 2.709, 10.164], [-3.796, 1.157, 10.163], [0.009, 3.379, 10.845], [-0.853, 0.544, 11.171], [-2.979, 4.065, 11.171], [-4.966, 0.464, 11.172], [-2.1, 4.482, 12.629], [0.101, 1.013, 12.631], [2.004, 4.654, 12.63], [-2.928, 1.687, 12.944], [-0.969, 3.744, 13.7], [0.175, 2.361, 13.701], [0.8, 4.041, 13.701], [-4.217, 5.263, 15.26], [-0.391, 4.669, 15.303], [-2.123, 6.087, 15.258], [2.01, 7.47, 15.301], [0.0, 6.765, 15.609], [-1.618, 8.152, 15.304], [-2.457, 3.861, 15.264], [-2.933, 5.07, 17.09], [-5.042, 4.347, 17.18], [-0.862, 5.785, 17.192], [-2.504, 7.256, 17.18], [1.275, 6.506, 17.192], [-0.418, 7.997, 17.194], [-1.255, 3.604, 17.179], [-4.193, 5.31, 18.986], [-0.423, 4.584, 18.986], [-2.098, 6.035, 18.986], [2.09, 7.486, 18.986], [-0.004, 6.761, 18.986], [-1.68, 8.212, 18.986], [-2.517, 3.858, 18.986], [-2.936, 5.068, 20.771], [-5.031, 4.342, 20.771], [-0.842, 5.793, 20.771], [-2.517, 7.244, 20.771], [1.253, 6.519, 20.771], [-0.423, 7.97, 20.771], [-1.261, 3.617, 20.771]]}, "structure_relaxed_by_DFT": {"cell_angstrom": [[2.932, 5.079, 0.0], [-5.864, 0.0, 0.0], [0.0, 0.0, 26.271]], "elements": ["B", "B", "B", "La", "B", "B", "B", "B", "B", "B", "La", "B", "B", "B", "B", "B", "B", "La", "B", "B", "B", "B", "B", "B", "La", "B", "B", "B", "Be", "Be", "Be", "Be", "Be", "Be", "Be", "Be", "Be", "Be", "Be", "Be", "Be", "Be", "Be", "Be", "Be", "Be", "Be", "Be", "Be", "Be", "Be", "Be", "Be", "Be", "Be", "Be"], "positions_angstrom": [[-2.124, 4.613, 5.5], [0.0, 0.933, 5.501], [2.125, 4.612, 5.502], [-2.933, 1.693, 5.956], [-0.872, 3.889, 6.272], [-0.0, 2.379, 6.272], [0.872, 3.889, 6.273], [0.881, 2.876, 7.732], [-0.0, 4.404, 7.731], [-0.882, 2.877, 7.731], [-2.93, 5.076, 8.316], [-3.812, 2.201, 8.723], [-2.932, 0.677, 8.723], [-2.052, 2.201, 8.723], [-2.037, 1.202, 10.162], [-2.955, 2.712, 10.162], [-3.804, 1.163, 10.162], [-0.0, 3.384, 10.663], [-0.86, 0.538, 11.156], [-2.969, 4.063, 11.155], [-4.967, 0.474, 11.156], [-2.094, 4.493, 12.616], [0.086, 1.016, 12.616], [2.006, 4.643, 12.615], [-2.933, 1.691, 12.92], [-0.961, 3.754, 13.69], [0.159, 2.367, 13.69], [0.801, 4.03, 13.69], [-4.22, 5.26, 15.322], [-0.394, 4.68, 15.313], [-2.13, 6.098, 15.322], [2.004, 7.472, 15.313], [-0.001, 6.768, 15.642], [-1.612, 8.153, 15.312], [-2.45, 3.869, 15.322], [-2.933, 5.075, 17.142], [-5.044, 4.35, 17.226], [-0.859, 5.791, 17.245], [-2.506, 7.265, 17.226], [1.274, 6.513, 17.246], [-0.418, 7.999, 17.246], [-1.25, 3.609, 17.226], [-4.19, 5.316, 19.054], [-0.42, 4.591, 19.054], [-2.096, 6.042, 19.054], [2.093, 7.493, 19.054], [-0.001, 6.767, 19.054], [-1.677, 8.218, 19.054], [-2.515, 3.865, 19.054], [-2.934, 5.074, 20.838], [-5.028, 4.349, 20.838], [-0.839, 5.8, 20.838], [-2.515, 7.251, 20.838], [1.255, 6.525, 20.838], [-0.42, 7.976, 20.838], [-1.258, 3.623, 20.838]]}, "notes_on_the_results": {"warnings": ["The ceramic's top, from which the height is taken, is at its highest B, and 0.30 Å above the bare face's. Of the atoms in its outer 1 Å, 3 of 6 B have risen by 0.30 to 0.31 Å. The rest have kept their heights within 0.1 Å."]}, "run_times": ["search of a film's placings with PET-MAD (56 atoms): 78 s on 16 vCPUs (AMD EPYC).", "r²SCAN+rVV10 relaxation of a slab, 5 runs (28 to 56 atoms): 15 to 75 s each on 16 vCPUs (AMD EPYC)."]}